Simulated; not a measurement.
{"series": "Responses to fields and strains: AlN with 4 X on cation sites and 4 Ti on cation sites, in a cell of 48 formula units, as a film at +3% strain", "what_changes": "the element X", "about": "These values are gathered from the members' own records, and the series may have further members that aren't given here. A pair of members is compared in the methods that have both. The methods disagree on it if two put it in opposite orders, each by more than any stated margin, and it's otherwise too close to tell if one is within that margin. Signs are counted likewise. A percentage is null where the mean size is within the margin. Agreement between methods doesn't show that they're right.", "quantities": [{"quantity": "the wurtzite phase's static permittivity along c", "methods_and_checks": ["DFT, for one domain at 0 K, from structures that the learned potential PET-MAD proposed. Each functional has its own relaxations. Against measurements, the static permittivity of stress-free cells in r²SCAN+rVV10 had errors of −35 to +15% (9 values) in AlN and its alloys."], "members": [{"member": "Mg", "r²SCAN+rVV10": 12.21, "r²SCAN": 12.16, "PBEsol": 13.36, "LDA": 13.1}, {"member": "Ca", "r²SCAN+rVV10": 12.28, "r²SCAN": 12.28, "PBEsol": 13.41, "LDA": 13.14}, {"member": "Zn", "r²SCAN+rVV10": 12.84, "r²SCAN": 12.82, "PBEsol": 14.04, "LDA": 13.72}], "agreement": {"margin": 0.05, "all methods": {"on_each_member's_sign": {"agree": 3, "disagree": 0}, "on_each_pair's_order": {"agree": 2, "disagree": 0, "too_close_to_tell": 1}}, "r²SCAN against r²SCAN+rVV10": {"on_each_member's_sign": {"agree": 3, "disagree": 0}, "on_each_pair's_order": {"agree": 3, "disagree": 0}, "mean_difference": -0.0233, "mean_absolute_difference_as_percent_of_the_mean_size": 0.2, "mean_absolute_difference_in_changes_between_members_as_percent_of_their_mean_size": 7.9}, "PBEsol against r²SCAN+rVV10": {"on_each_member's_sign": {"agree": 3, "disagree": 0}, "on_each_pair's_order": {"agree": 2, "disagree": 0, "too_close_to_tell": 1}, "mean_difference": 1.16, "mean_absolute_difference_as_percent_of_the_mean_size": 9.3, "mean_absolute_difference_in_changes_between_members_as_percent_of_their_mean_size": 11.1}, "LDA against r²SCAN+rVV10": {"on_each_member's_sign": {"agree": 3, "disagree": 0}, "on_each_pair's_order": {"agree": 2, "disagree": 0, "too_close_to_tell": 1}, "mean_difference": 0.877, "mean_absolute_difference_as_percent_of_the_mean_size": 7.0, "mean_absolute_difference_in_changes_between_members_as_percent_of_their_mean_size": 4.8}}}, {"quantity": "the wurtzite phase's e33, in C/m²", "methods_and_checks": ["DFT, for one domain at 0 K, from structures that the learned potential PET-MAD proposed. Each functional has its own relaxations. Against measurements, the constants e of stress-free cells in r²SCAN+rVV10 had errors of −13 to +24% (14 values) in AlN and its alloys."], "members": [{"member": "Mg", "r²SCAN+rVV10": 2.69, "r²SCAN": 2.61, "PBEsol": 2.88, "LDA": 3.0}, {"member": "Ca", "r²SCAN+rVV10": 2.47, "r²SCAN": 2.4, "PBEsol": 2.67, "LDA": 2.79}, {"member": "Zn", "r²SCAN+rVV10": 2.54, "r²SCAN": 2.45, "PBEsol": 2.73, "LDA": 2.83}], "agreement": {"margin": 0.015, "all methods": {"on_each_member's_sign": {"agree": 3, "disagree": 0}, "on_each_pair's_order": {"agree": 3, "disagree": 0}}, "r²SCAN against r²SCAN+rVV10": {"on_each_member's_sign": {"agree": 3, "disagree": 0}, "on_each_pair's_order": {"agree": 3, "disagree": 0}, "mean_difference": -0.08, "mean_absolute_difference_as_percent_of_the_mean_size": 3.1, "mean_absolute_difference_in_changes_between_members_as_percent_of_their_mean_size": 9.1}, "PBEsol against r²SCAN+rVV10": {"on_each_member's_sign": {"agree": 3, "disagree": 0}, "on_each_pair's_order": {"agree": 3, "disagree": 0}, "mean_difference": 0.193, "mean_absolute_difference_as_percent_of_the_mean_size": 7.5, "mean_absolute_difference_in_changes_between_members_as_percent_of_their_mean_size": 4.5}, "LDA against r²SCAN+rVV10": {"on_each_member's_sign": {"agree": 3, "disagree": 0}, "on_each_pair's_order": {"agree": 3, "disagree": 0}, "mean_difference": 0.307, "mean_absolute_difference_as_percent_of_the_mean_size": 11.9, "mean_absolute_difference_in_changes_between_members_as_percent_of_their_mean_size": 13.6}}}, {"quantity": "the wurtzite phase's d33 with its plane clamped, in pm/V", "methods_and_checks": ["DFT, for one domain at 0 K, from structures that the learned potential PET-MAD proposed. Each functional has its own relaxations. Against measurements, the constants d of stress-free cells in r²SCAN+rVV10 had errors of −22 to +28% (9 values) in AlN and its alloys."], "members": [{"member": "Mg", "r²SCAN+rVV10": 12.34, "r²SCAN": 11.74, "PBEsol": 15.1, "LDA": 15.37}, {"member": "Ca", "r²SCAN+rVV10": 11.22, "r²SCAN": 10.76, "PBEsol": 13.85, "LDA": 14.11}, {"member": "Zn", "r²SCAN+rVV10": 10.46, "r²SCAN": 10.0, "PBEsol": 12.67, "LDA": 12.72}], "agreement": {"margin": 0.05, "all methods": {"on_each_member's_sign": {"agree": 3, "disagree": 0}, "on_each_pair's_order": {"agree": 3, "disagree": 0}}, "r²SCAN against r²SCAN+rVV10": {"on_each_member's_sign": {"agree": 3, "disagree": 0}, "on_each_pair's_order": {"agree": 3, "disagree": 0}, "mean_difference": -0.507, "mean_absolute_difference_as_percent_of_the_mean_size": 4.5, "mean_absolute_difference_in_changes_between_members_as_percent_of_their_mean_size": 7.4}, "PBEsol against r²SCAN+rVV10": {"on_each_member's_sign": {"agree": 3, "disagree": 0}, "on_each_pair's_order": {"agree": 3, "disagree": 0}, "mean_difference": 2.53, "mean_absolute_difference_as_percent_of_the_mean_size": 22.3, "mean_absolute_difference_in_changes_between_members_as_percent_of_their_mean_size": 29.3}, "LDA against r²SCAN+rVV10": {"on_each_member's_sign": {"agree": 3, "disagree": 0}, "on_each_pair's_order": {"agree": 3, "disagree": 0}, "mean_difference": 2.73, "mean_absolute_difference_as_percent_of_the_mean_size": 24.0, "mean_absolute_difference_in_changes_between_members_as_percent_of_their_mean_size": 41.0}}}, {"quantity": "the wurtzite phase's thickness coupling kt², in %", "methods_and_checks": ["DFT, for one domain at 0 K, from structures that the learned potential PET-MAD proposed. Each functional has its own relaxations. Against measurements, the coupling of stress-free cells in r²SCAN+rVV10 had errors of −4 to +94% (7 values) in AlN and its alloys."], "members": [{"member": "Mg", "r²SCAN+rVV10": 23.5, "r²SCAN": 22.1, "PBEsol": 26.9, "LDA": 28.5}, {"member": "Ca", "r²SCAN+rVV10": 20.3, "r²SCAN": 19.2, "PBEsol": 23.8, "LDA": 25.3}, {"member": "Zn", "r²SCAN+rVV10": 18.9, "r²SCAN": 17.8, "PBEsol": 21.8, "LDA": 22.9}], "agreement": {"margin": 0.15, "all methods": {"on_each_member's_sign": {"agree": 3, "disagree": 0}, "on_each_pair's_order": {"agree": 3, "disagree": 0}}, "r²SCAN against r²SCAN+rVV10": {"on_each_member's_sign": {"agree": 3, "disagree": 0}, "on_each_pair's_order": {"agree": 3, "disagree": 0}, "mean_difference": -1.2, "mean_absolute_difference_as_percent_of_the_mean_size": 5.7, "mean_absolute_difference_in_changes_between_members_as_percent_of_their_mean_size": 6.5}, "PBEsol against r²SCAN+rVV10": {"on_each_member's_sign": {"agree": 3, "disagree": 0}, "on_each_pair's_order": {"agree": 3, "disagree": 0}, "mean_difference": 3.27, "mean_absolute_difference_as_percent_of_the_mean_size": 15.6, "mean_absolute_difference_in_changes_between_members_as_percent_of_their_mean_size": 13.0}, "LDA against r²SCAN+rVV10": {"on_each_member's_sign": {"agree": 3, "disagree": 0}, "on_each_pair's_order": {"agree": 3, "disagree": 0}, "mean_difference": 4.67, "mean_absolute_difference_as_percent_of_the_mean_size": 22.3, "mean_absolute_difference_in_changes_between_members_as_percent_of_their_mean_size": 21.7}}}, {"quantity": "the wurtzite phase's C33, in GPa", "methods_and_checks": ["DFT, for one domain at 0 K, from structures that the learned potential PET-MAD proposed. Each functional has its own relaxations. Against measurements, the stiffness of stress-free cells in r²SCAN+rVV10 had errors of −16 to +14% (19 values) in AlN and its alloys."], "members": [{"member": "Mg", "r²SCAN+rVV10": 218.0, "r²SCAN": 222.0, "PBEsol": 191.0, "LDA": 195.0}, {"member": "Ca", "r²SCAN+rVV10": 220.0, "r²SCAN": 223.0, "PBEsol": 193.0, "LDA": 198.0}, {"member": "Zn", "r²SCAN+rVV10": 243.0, "r²SCAN": 246.0, "PBEsol": 215.0, "LDA": 223.0}], "agreement": {"margin": 1.5, "all methods": {"on_each_member's_sign": {"agree": 3, "disagree": 0}, "on_each_pair's_order": {"agree": 2, "disagree": 0, "too_close_to_tell": 1}}, "r²SCAN against r²SCAN+rVV10": {"on_each_member's_sign": {"agree": 3, "disagree": 0}, "on_each_pair's_order": {"agree": 2, "disagree": 0, "too_close_to_tell": 1}, "mean_difference": 3.33, "mean_absolute_difference_as_percent_of_the_mean_size": 1.5, "mean_absolute_difference_in_changes_between_members_as_percent_of_their_mean_size": 4.0}, "PBEsol against r²SCAN+rVV10": {"on_each_member's_sign": {"agree": 3, "disagree": 0}, "on_each_pair's_order": {"agree": 3, "disagree": 0}, "mean_difference": -27.3, "mean_absolute_difference_as_percent_of_the_mean_size": 12.0, "mean_absolute_difference_in_changes_between_members_as_percent_of_their_mean_size": 4.0}, "LDA against r²SCAN+rVV10": {"on_each_member's_sign": {"agree": 3, "disagree": 0}, "on_each_pair's_order": {"agree": 3, "disagree": 0}, "mean_difference": -21.7, "mean_absolute_difference_as_percent_of_the_mean_size": 9.5, "mean_absolute_difference_in_changes_between_members_as_percent_of_their_mean_size": 12.0}}}]}